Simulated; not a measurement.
{"formula": "Na2SnH2F8", "space_group": "C2/m", "property": "spin–orbit splittings at the band edges", "method": {"name": "r²SCAN with spin–orbit coupling", "program": "dft", "known_error": "In our tests on 11 semiconductors with no atom heavier than tellurium, r²SCAN's split-off energies were typically 5% under the measured ones (in Carrier and Wei, arXiv:cond-mat/0403409), while its gaps are usually too narrow, and its spin splittings have had only one test against measurement (Sakano et al., arXiv:1205.3005)."}, "notes": ["The bands, and so the gap, were made self-consistent with spin–orbit coupling, with no atom moved.", "The crystal has an inversion, which with time reversal keeps every level twofold, so no band's spins are split.", "Coordinates of k are in the reciprocal axes of the conventional cell.", "The remaining notes are on the crystal's structure and ground state.", "The gap of a halide in r²SCAN is typically 25 to 35% too narrow, by our tests."], "values": {"r²SCAN_gap_without_the_coupling_eV": 6.32, "r²SCAN_gap_with_the_coupling_eV": 6.32, "valence_top_at": "zone-boundary point k = (0, 0, 0.5)", "conduction_bottom_at": "Γ", "valence_spin_splitting_meV": 0, "valence_spin_splitting_coefficient_α_eV_Å": 0, "conduction_spin_splitting_meV": 0, "conduction_spin_splitting_coefficient_α_eV_Å": 0}, "structure": {"cell": {"a": 7.354, "b": 8.196, "c": 5.535, "beta": 114.39}, "sites": [["Na", "4g", 0, 0.2701, 0], ["Sn", "2c", 0, 0, 0.5], ["H", "4i", 0.3555, 0, 0.2736], ["F", "4i", 0.1513, 0, 0.2718], ["F", "4i", 0.4725, 0, 0.2369], ["F", "8j", 0.1664, 0.1704, 0.7393]], "relaxed_in": "r²SCAN", "starting_structure": "a guess, made by putting other elements into another crystal's structure, and relaxing or resizing it with learned potentials"}, "ground_state": {"method": "r²SCAN", "program": "dft", "energy_above_hull_meV_per_atom": 0, "magnetic_order": "none"}, "notes_on_the_results": {"notes": ["Without the coupling, neither edge is a threefold level that lies clear of the other bands, so no split-off energy is given."]}, "run_times": {"this_property": ["r²SCAN+SOC single point with band energies (13 atoms, 60 k-points, with a search for the band edges over many further k-points): 10 s on 16 vCPUs (AMD EPYC)."]}}